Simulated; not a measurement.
{"film": "silicon-rich hydrogenated amorphous silicon nitride (SiN:H) with 13% H", "gas": "H₂O", "method": "Plane-wave PAW DFT in VASP 6.6.1, at Γ, in fixed periodic cells with one neutral molecule or atom of the gas. The learned potential PET-MAD-S 1.6, with D3, proposed the sites and paths, and chose the optimiser's steps. Any structure here was then relaxed on r²SCAN+rVV10's own forces, with a cutoff of 400 eV and VASP's standard PAW datasets for most non-metals. Those settings also gave the vibrations, and leave multiple bonds such as N₂'s about 1% too long. Energies are single points at those structures, with more accurate datasets and a cutoff of 600 eV, in r²SCAN+rVV10, rev-vdW-DF2, PBE0-D3(BJ) and r²SCAN. The last lacks long-range dispersion, and any of them may prefer another site or path than the first's. Spin is assumed to be absent. Energies have no zero-point or thermal term, unless they say so.", "cells": "The film is modelled by 5 periodic cells, with no surface, which were chosen from 12 for a low energy and a wide gap. Each was built from chosen groups, with no dangling bond, by Wooten, Winer and Weaire's bond switching on our own rough springs, at a chosen 2.6 g/cm³, so its chemistry is assumed, and a deposited film has more defects. The learned potential PET-MAD-S 1.6 then relaxed each, with or without a brief anneal, and kept whichever of 50 or more local disturbances lowered it, and r²SCAN+rVV10 relaxed it to zero stress. This case tried 5 of them, with their atoms relaxed again in VASP.", "check_against_measurements": "This case has no verdict of its own. r²SCAN+rVV10's medians, with zero-point energy, were compared with measurements by marks that were set beforehand. For He, Ne, H₂, O₂, Ar and N₂ in plain, melt-quenched amorphous SiO₂ they're 0.07 eV from silica glass's heats of solution on average, and five bind too strongly. That passes the mark of 0.1 eV, but is 64% of their mean size, so it shows little more than that they're small. SiO₂ of ordinary density that was built by bond switching does the same.", "known_errors": "These are in r²SCAN+rVV10, with percentages of the values' mean size. A case's cells scatter by 0.12 eV (33%) on average, as a standard deviation, so a median of five is itself rough. In cells of 22 films, nearly all of light elements, eight k-points, relaxing at the final settings, or single points in a second code (our DFT code) each moved the value by at most 0.006 eV (under 2%) on average, as did eight copies of the cell with one molecule, in the learned potential. A harder search from another seed found a site more than 0.05 eV lower in 1 of 30 cells, by 0.38 eV (57% of that one).", "film_alone": {"atoms_in_a_cell": {"Si": 52, "N": 56, "H": 16}, "density_g_per_cm3": 2.62, "median_gap_at_Γ_eV": {"r²SCAN+rVV10": 2.65, "rev-vdW-DF2": 2.35, "PBE0-D3(BJ)": 4.08, "r²SCAN": 2.67}}, "definitions": "A cell's energy of solution is that of moving one molecule or atom from the vacuum to the lowest site found in that cell, and is negative where it binds. The gas has to stay whole, with no new covalent bond, though it may bind to a metal's ion, and H₂O, NH₃, HF and H₂ to any cation. The potential relaxed it from dozens of starts in each cell, and r²SCAN+rVV10 from the lowest few of those. A real film also has rare sites that cells so small lack, which could hold the first of a gas more tightly. The gas's vibrations are harmonic, with the film held. One whose force constant is negative or under 0.05 eV/Å² is listed as soft, and is raised to that wherever it's used. The film's strain energy is that of its atoms as they stand, with the gas taken away, minus the relaxed film's. Two of the film's atoms count as bonded up to 0.33 Å beyond their covalent radii's sum, but not a metal to a metal, Si or Ge, nor two cations that only share an edge. A bond is listed as broken or made only if their distance also changes by more than 0.5 Å.", "cells_with_a_value": 5, "doubts": ["Some of these results are doubtful; see the notes after them."], "free_gas_in_r²SCAN+rVV10": {"bonds_Å": [0.964, 0.965], "wavenumbers_per_cm": [1610, 3790, 3910]}, "median_energy_of_solution_eV": {"r²SCAN+rVV10": -0.62, "rev-vdW-DF2": -0.54, "PBE0-D3(BJ)": -0.56, "r²SCAN": -0.39}, "methods_with_dispersion_agree": {"on_the_sign": true, "spread_eV": 0.08, "as_a_percent_of_r²SCAN+rVV10's": 13}, "r²SCAN+rVV10's_median_with_the_gas's_zero-point_energy_eV": -0.5, "by_cell": {"cell 1": {"energy_above_the_free_gas_eV": {"r²SCAN+rVV10": -0.62, "rev-vdW-DF2": -0.54, "PBE0-D3(BJ)": -0.56, "r²SCAN": -0.39}, "r²SCAN+rVV10": {"zero-point_energy_above_the_free_gas's_eV": 0.12, "gas's_wavenumbers_per_cm": [190, 240, 290, 450, 700, 940, 1590, 3160, 3720], "gas's_bonds_Å": [0.973, 0.997], "nearest_contacts_Å": "H···N 1.83, O···Si 2.10, H···H 2.18, O···H 2.43, H···N 2.53, H···H 2.63", "gas's_Bader_charge": -0.04, "from_its_centre_to_the_untouched_film's_nearest_atom_Å": 2.32, "film's_largest_move_Å": "Si 0.21", "film's_strain_energy_eV": 0.41, "film's_bonds_changed": "none", "gas's_atoms_from_its_centre_Å": "O 0.01 0.01 -0.06; H -0.67 0.44 0.48; H 0.45 -0.65 0.54", "film's_atoms_within_4_Å_of_that_centre": "Si -0.90 -1.33 -1.40; H -0.73 2.20 -0.81; H -0.59 0.93 -2.23; N -1.66 -2.00 0.13; N -1.04 0.05 -2.48; N 0.94 -2.36 0.98; N 0.72 -2.03 -1.75; H 1.90 2.16 -1.06; H -1.51 -1.05 2.47; Si 1.76 -2.71 -0.52; Si -0.67 -3.11 0.95; Si 1.73 -2.19 2.56; H -1.39 1.30 3.29; N -3.75 -0.47 -0.79; Si -0.85 3.64 -1.08; N 3.33 -1.97 -0.58; Si -3.37 -2.12 -0.21; N 3.91 0.74 0.38"}}, "cell 2": {"energy_above_the_free_gas_eV": {"r²SCAN+rVV10": -0.72, "rev-vdW-DF2": -0.64, "PBE0-D3(BJ)": -0.67, "r²SCAN": -0.47}, "r²SCAN+rVV10": {"zero-point_energy_above_the_free_gas's_eV": 0.09, "gas's_wavenumbers_per_cm": [140, 160, 230, 340, 490, 700, 1610, 3380, 3740], "gas's_bonds_Å": [0.97, 0.985], "nearest_contacts_Å": "H···N 1.86, H···H 1.89, O···H 2.04, O···H 2.11, H···H 2.55, H···H 2.56", "gas's_Bader_charge": -0.05, "from_its_centre_to_the_untouched_film's_nearest_atom_Å": 2.16, "film's_largest_move_Å": "H 0.28", "film's_strain_energy_eV": 0.07, "film's_bonds_changed": "none", "gas's_atoms_from_its_centre_Å": "O -0.03 0.05 0.03; H -0.38 -0.71 -0.50; H 0.93 -0.05 0.01", "film's_atoms_within_4_Å_of_that_centre": "H 0.08 0.36 2.04; H 0.05 1.66 -1.33; H 2.67 -0.30 -0.69; N -1.37 -1.78 -1.64; H -0.80 -2.15 1.62; N 0.67 0.65 2.83; H 1.59 -2.06 1.45; N 0.51 2.57 -1.43; H 2.28 2.04 0.56; N 1.57 2.60 1.04; Si -3.20 0.75 0.13; N -2.53 2.31 -0.34; Si -3.01 -1.27 -1.17; N -2.95 0.38 1.82; Si -1.02 -1.06 -3.19; Si 0.56 3.49 -0.02; N 0.68 -0.97 -3.40; N -1.70 0.51 -3.18; Si 1.28 2.25 2.66; Si -1.65 -3.23 1.08; Si -1.70 3.37 0.76; Si 3.24 -0.61 -2.02; N -1.60 2.73 2.38"}}, "cell 3": {"energy_above_the_free_gas_eV": {"r²SCAN+rVV10": -0.73, "rev-vdW-DF2": -0.68, "PBE0-D3(BJ)": -0.7, "r²SCAN": -0.52}, "r²SCAN+rVV10": {"zero-point_energy_above_the_free_gas's_eV": 0.08, "gas's_wavenumbers_per_cm": [80, 160, 170, 380, 460, 630, 1620, 3480, 3680], "gas's_bonds_Å": [0.972, 0.981], "nearest_contacts_Å": "H···H 1.71, H···N 1.99, O···H 2.02, H···H 2.65, H···H 2.69, H···Si 2.82", "gas's_Bader_charge": -0.05, "from_its_centre_to_the_untouched_film's_nearest_atom_Å": 2.13, "film's_largest_move_Å": "H 0.17", "film's_strain_energy_eV": 0.06, "film's_bonds_changed": "none", "gas's_atoms_from_its_centre_Å": "O -0.04 0.03 -0.05; H -0.18 0.08 0.92; H 0.74 -0.55 -0.16", "film's_atoms_within_4_Å_of_that_centre": "H -1.36 -0.26 -1.54; H 2.03 -1.66 -0.02; H -2.45 -1.25 0.60; H -0.05 2.76 0.85; H 0.50 2.63 -1.17; N -0.69 0.03 2.84; N -2.18 -0.21 -2.16; N 0.48 2.92 1.71; N -2.74 -1.31 1.57; Si -1.58 -1.50 2.79; N -2.45 2.46 -0.94; Si -1.94 1.41 2.71; Si 2.16 2.53 1.54; H -2.44 -2.93 -0.42; Si 3.24 -1.88 0.84; Si -3.01 1.34 -2.21"}}, "cell 4": {"energy_above_the_free_gas_eV": {"r²SCAN+rVV10": -0.33, "rev-vdW-DF2": -0.22, "PBE0-D3(BJ)": -0.34, "r²SCAN": -0.09}, "r²SCAN+rVV10": {"zero-point_energy_above_the_free_gas's_eV": 0.11, "gas's_wavenumbers_per_cm": [150, 210, 290, 450, 550, 840, 1590, 3280, 3740], "gas's_bonds_Å": [0.97, 0.991], "nearest_contacts_Å": "H···H 1.79, H···N 1.91, O···Si 2.42, H···H 2.45, H···N 2.65, H···Si 2.71", "gas's_Bader_charge": -0.03, "from_its_centre_to_the_untouched_film's_nearest_atom_Å": 1.98, "film's_largest_move_Å": "H 0.28", "film's_strain_energy_eV": 0.21, "film's_bonds_changed": "none", "gas's_atoms_from_its_centre_Å": "O 0.04 0.01 0.06; H 0.33 0.10 -0.88; H -0.89 -0.26 0.00", "film's_atoms_within_4_Å_of_that_centre": "H -1.00 -1.88 -0.75; Si -0.10 1.94 1.50; H -0.88 0.88 2.17; N 2.79 -0.33 0.02; N 1.59 1.58 1.75; N 1.03 0.45 -2.63; Si 2.11 -1.73 0.97; Si 0.02 -2.80 -1.27; Si -1.03 2.86 -0.48; Si 2.76 1.34 0.51; N 1.39 -2.90 -0.25; N -0.15 2.73 -1.96; Si 1.47 2.12 -2.30; N -2.01 0.54 -2.77; N 2.39 2.43 -0.88; Si -0.50 0.60 -3.54; Si 1.93 -1.08 -2.91; N -2.68 2.34 -0.85; N 0.70 -2.31 -2.80"}}, "cell 5": {"energy_above_the_free_gas_eV": {"r²SCAN+rVV10": -0.51, "rev-vdW-DF2": -0.43, "PBE0-D3(BJ)": -0.47, "r²SCAN": -0.26}, "r²SCAN+rVV10": {"zero-point_energy_above_the_free_gas's_eV": 0.07, "gas's_wavenumbers_per_cm": [100, 130, 170, 230, 340, 610, 1600, 3550, 3780], "gas's_bonds_Å": [0.969, 0.978], "nearest_contacts_Å": "H···N 2.06, H···H 2.09, O···H 2.46, H···Si 2.70, H···N 2.71, H···H 2.74", "gas's_Bader_charge": -0.02, "from_its_centre_to_the_untouched_film's_nearest_atom_Å": 2.38, "film's_largest_move_Å": "H 0.15", "film's_strain_energy_eV": 0.06, "film's_bonds_changed": "none", "gas's_atoms_from_its_centre_Å": "O 0.03 -0.05 0.03; H -0.62 0.59 0.38; H 0.20 0.24 -0.87", "film's_atoms_within_4_Å_of_that_centre": "H 0.15 -1.65 1.90; H -1.12 -0.28 -2.41; N -2.02 2.01 0.91; Si -0.72 -2.67 1.27; H 1.09 -2.00 -2.18; Si -2.69 -1.65 0.11; N 1.76 2.44 -1.13; N -1.03 2.78 -1.36; Si -2.15 -1.32 -2.18; H 2.26 -2.16 1.16; N 0.30 -3.34 -0.04; N 1.86 2.19 1.83; Si -1.00 3.27 0.29; Si 1.39 3.13 0.42; H -0.59 0.68 3.39; H 3.08 -1.27 -1.32; Si 0.47 2.80 -2.20; Si 0.21 -3.12 -1.78; N -3.55 -0.25 0.75; Si -3.44 1.32 0.13; H -1.50 -1.46 3.06; N 3.69 0.92 0.04; N 0.55 1.67 -3.45; N -3.38 1.22 -1.56; N -1.56 0.96 3.51"}}}, "notes_on_the_results": {"doubts": ["The gas broke up or bonded to the film in 216 of the learned potential's 1014 relaxations to a site. Those runs are left out. Many starts force it into tight places, so that share isn't a likelihood. Such a reaction could hold it more tightly, or carry it through in another form."]}, "run_times": ["r²SCAN+rVV10 relaxation and vibrations of the free gas, in VASP (3 atoms): 507 s on 16 vCPUs (Intel Xeon).", "single points in r²SCAN+rVV10, then rev-vdW-DF2, then r²SCAN, then PBE0-D3(BJ), in VASP, 12 runs (3 to 127 atoms): 158 to 1,762 s each on 16 vCPUs (AMD EPYC, Intel Xeon).", "r²SCAN+rVV10 relaxation of the film alone, in VASP, 6 runs (124 atoms): 188 to 335 s each on 16 vCPUs (AMD EPYC, Intel Xeon).", "the search for sites and paths with the learned potential PET-MAD-S 1.6, 5 runs (127 atoms): 1,246 to 7,985 s each on 16 vCPUs (AMD EPYC, Intel Xeon).", "r²SCAN+rVV10 relaxation of the gas at a site, in VASP, 16 runs (127 atoms): 176 to 566 s each on 16 vCPUs (AMD EPYC, Intel Xeon).", "r²SCAN+rVV10 search for the saddle at a top, in VASP, 14 runs (127 atoms): 432 to 2,067 s each on 16 vCPUs (AMD EPYC, Intel Xeon).", "r²SCAN+rVV10 relaxations from both sides of the highest top, in VASP (127 atoms): 1,346 s on 16 vCPUs (AMD EPYC).", "single points in r²SCAN+rVV10, in VASP, 6 runs (124 atoms): 207 to 315 s each on 16 vCPUs (AMD EPYC, Intel Xeon).", "r²SCAN+rVV10 vibrations of the gas in the held film, in VASP, 6 runs (127 atoms): 706 to 1,711 s each on 16 vCPUs (AMD EPYC, Intel Xeon)."]}